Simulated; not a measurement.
{"formula": "Sc11Ag4Zn9", "space_group": "Cmmm", "property": "orbital make-up of the electronic states", "method": {"name": "r²SCAN, with Löwdin's projections of the states", "program": "our DFT code", "known_error": "In our tests on 61 crystals, our DFT code and VASP agreed within 0.05 eV on a centre and 1 point on a share nine times in ten, but another choice of orbitals often changes a share by 10 to 60% of itself, and typically moves a centre by 0.1 eV, or by 0.3 for an early metal's d and 0.7 for a metal's p."}, "notes": ["Our DFT code projects the states on free atoms' orbitals, made orthogonal by Löwdin's method, and our own script averages over energy, so counts and shares are approximate.", "A shell's centre is the mean energy of the middle 80% of its filled states, over all its element's atoms, and its marks are the means around their 10% and 90% points. Its count includes its share of the bonds, so a formally empty shell has one too.", "In our tests against measurement (in arXiv:1505.05245 and arXiv:2007.11150), r²SCAN put the d states of Zn and Cd 1.6 to 3.2 eV too high.", "Energies are from the Fermi level, and states are counted down to −12 eV, or −17 for Sc 3d and Zn 3d. A shell may have gaps between its marks, so its centre is a mean and needn't be a level. Weight in a distant band can pull a mark far out, and the centre too.", "Densities of states are of both spins, and are converged to about 5%, except beside narrow peaks and in dips. Those at the Fermi level are averaged over about 0.1 eV, so beside a steep edge they take in its tail.", "The rest of the states lies in shells that aren't named, such as most elements' outer s, or in no orbital, as between the atoms. Most metals' empty p shells aren't projected on, so their neighbours' counts and shares take in part of that weight.", "The d shell of Sc is wide enough to take in part of the neighbours' states, so its weight in the filled states and at the Fermi level can be too high."], "caution": "The crystal's structure or ground state is in some doubt; see the notes after the results.", "values": {"filled_shells": {"Sc 3d": {"electrons_per_atom": 2.1, "centre_eV": -1.62, "lower_mark_eV": -5.0, "upper_mark_eV": -0.2}, "Ag 4d": {"electrons_per_atom": 9.7, "centre_eV": -5.53, "lower_mark_eV": -6.0, "upper_mark_eV": -4.9}, "Zn 3d": {"electrons_per_atom": 9.9, "centre_eV": -7.24, "lower_mark_eV": -7.4, "upper_mark_eV": -7.1}}, "states_at_the_fermi_level_per_eV_per_atom": 0.72, "mean_states_per_eV_per_atom_in_ranges_from_the_fermi_level": {"−1.5 to 0 eV": 0.61, "−0.3 to 0 eV": 0.67, "0 to 0.3 eV": 0.8, "0 to 1.5 eV": 0.85}, "shares_at_the_fermi_level_percent": {"Sc 3d": 73, "Ag 4d": 1, "Zn 3d": 1, "the rest": 25}, "states_at_the_fermi_level_per_eV_per_atom_of_its_element": {"Sc 3d": 1.14, "Ag 4d": 0.05, "Zn 3d": 0.018}}, "structure": {"cell": {"a": 13.612, "b": 19.791, "c": 3.363}, "sites": [["Sc", "2a", 0, 0, 0], ["Sc", "4g", 0.2399, 0, 0], ["Sc", "4i", 0, 0.1717, 0], ["Sc", "4i", 0, 0.3481, 0], ["Sc", "8p", 0.2382, 0.1719, 0], ["Ag", "8q", 0.1466, 0.412, 0.5], ["Zn", "2c", 0.5, 0, 0.5], ["Zn", "8q", 0.1158, 0.2596, 0.5], ["Zn", "8q", 0.1204, 0.085, 0.5]], "relaxed_in": "r²SCAN", "starting_structure": "a guess, made by putting other elements into a known structure and scaling its cell"}, "ground_state": {"method": "r²SCAN", "program": "our DFT code", "energy_above_hull_meV_per_atom": 59, "magnetic_order": "none"}, "notes_on_the_results": {"notes": ["Within 1.5 eV of the Fermi level the density of states, per eV and atom and averaged over about 0.1 eV, is highest (1.30) at the upper end of that range. Within 1.5 eV of the Fermi level it is lowest (0.55) at −0.55 eV.", "The remaining notes are on the crystal's structure and ground state.", "The crystal's relaxation moved far from the starting structure."]}, "run_times": {"this_property": ["Our DFT code, r²SCAN single point with density of states (24 atoms, 176 k-points, 720-point k-mesh for the density of states): 2.3 min on 16 vCPUs (Intel Xeon)."]}}